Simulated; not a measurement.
{"material": "amorphous SiO₂", "defect": "Ce in place of Si", "method": "These results are calculated by density functional theory, in the hybrid HSE06 unless a key names another functional. The film is modelled by 6 periodic cells, with no surface, which were chosen from 12 for a low energy, a wide gap and few dangling bonds. First the learned potential PET-MAD-S 1.6 quenched them from the melt at about 80 K/ps, with springs to keep hot anions from pairing. r²SCAN then aged each by keeping whichever of over 100 local disturbances lowered it, and r²SCAN+rVV10 relaxed it to zero stress. Plain r²SCAN then relaxed its atoms once more. Each site is a random Si atom of a cell. The film only relaxes about the defect, and isn't melted or annealed with it, so an impurity that was there during growth may be bonded otherwise. Our plane-wave PAW DFT code relaxed each charge at fixed volume and spin, first in r²SCAN (500 eV) from distorted starts and from the neighbouring charges' structures, and then in HSE06 (450 eV) from the best of those, at the k-point (¼, ¼, ¼), with Γ too for the band edges. Spin–orbit coupling and zero-point motion are left out. Charged cells have Kumagai and Oba's correction, and vertical levels that of Gake et al., both in our own code, with the film's dielectric constants from perturbation theory in r²SCAN, at Γ in one to three of its cells.", "known_error": "In our tests, mostly on vacancies, H and main-group guests in oxides and nitrides, a site's thermodynamic level in HSE06 moved by 0.05 eV in VASP at the same structures (root mean square), by 0.2 in a cell four times as large, and by 0.2 with 60% more starts, which moved a mean of six sites by 0.1. Most hardly moved, and a few by 1 eV or more. Those starts moved HSE06's vertical levels by 0.4 eV, and formation energies in both HSE06 and r²SCAN by 0.2, apart from two sites in Si₃N₄. Where we compared them, HSE06's gaps of such cells lay from about 1.5 eV under measured ones (SiO₂ and AlN) to about 1 over (Nb₂O₅), so whether a level near an edge is in a real film's gap isn't settled.", "check_against_measurements": "In HSE06, eleven vertical levels in amorphous oxides were 0.9 eV from measured absorption, photoemission and detrapping energies (root mean square), which misses our bar of 0.6, though an absorption also has the attraction that these leave out. The error in a change was 1.2 eV, against 2.1 for predicting none. HSE06's thermodynamic levels in two silicate glasses failed against redox potentials in melts: under 80% of pairs were in order, and changes were worse than predicting none. A melt compensates each charge and these cells don't, and the errors follow the defect's charge, by about 1 eV for each unit.", "warnings": ["Some of these results are doubtful; see the notes after them."], "definitions": "A level is the Fermi level at which two relaxed charges are equal in energy, whatever barrier lies between them. A vertical level keeps the atoms of its first charge, and has no attraction between electron and hole. Each method's edges are its own highest filled and lowest empty levels of the same cell with nothing added. They can be tail states, and they and the film's own traps can lie on the miscoordinated atoms that a fast quench leaves. U is the level at which a charge gains an electron less that at which it loses one. It is given only at sites where every carrier is on or beside the defect, and the spin on the Ce changes in both steps with no bond between anions made or broken, so its mean needn't be the difference of the mean levels. A carrier counts as spread if under about half of it lies in a sphere of 15 atoms' volume. So small a cell can't hold a shallow, hydrogen-like state. A state with no unpaired electron is spin-restricted. Each method has its own state of each charge, which is the lowest that it found, except that one with a spread carrier has to be 0.7 eV lower to count, and one with a carrier trapped elsewhere 0.5 eV. Charges that weren't tried can be lower, as the film itself can trap further carriers. A bond is any contact within 0.45 Å of the covalent radii's sum that no third atom bridges at over 80°. Formation energies have the Fermi level at the method's own valence edge, and exchange atoms with fcc Ce and Si. They leave out what the glass itself gained, where undoing the defect shows a gain. If the Ce held all the change, its formal valence would be the charge plus 4. An atom's spin or share is that in its Voronoi cell.", "charges_tried": ["+1", "0", "−1"], "site": "2 of 6", "place_angstrom": [3.46, 10.57, 8.91], "bonds_of_the_Si_that_was_there_in_r2scan": "O at 1.62, O at 1.62, O at 1.63, O at 1.63 Å", "the_host_cells_atoms_by_number_of_bonds_in_r2scan": {"O": {"2": 72}, "Si": {"4": 36}}, "structure_before_relaxing_made_from_the_r2scan_host": {"lattice_angstrom": [[11.727, 0.015, -0.007], [0.015, 11.403, 0.171], [-0.007, 0.171, 11.573]], "positions_angstrom": {"O1": [3.82, 2.45, 1.67], "O2": [4.86, 1.62, 11.24], "O3": [5.85, 9.45, 1.54], "O4": [7.17, 10.68, 3.38], "O5": [0.85, 3.22, 7.81], "O6": [8.36, 8.76, 2.03], "O7": [6.43, 3.31, 5.99], "O8": [9.11, 4.17, 11.43], "O9": [11.18, 3.27, 10.03], "O10": [3.22, 9.47, 1.35], "O11": [8.32, 3.77, 4.19], "O12": [1.16, 5.36, 11.24], "O13": [7.91, 1.78, 7.53], "O14": [8.79, 6.46, 0.84], "O15": [11.63, 5.28, 2.88], "O16": [5.78, 6.83, 11.23], "O17": [3.09, 5.37, 9.44], "O18": [7.32, 2.04, 10.7], "O19": [3.64, 5.29, 0.4], "O20": [8.17, 5.28, 6.36], "O21": [9.35, 11.15, 6.89], "O22": [2.46, 0.52, 0.26], "O23": [4.16, 6.84, 4.23], "O24": [1.59, 3.27, 2.78], "O25": [9.71, 1.6, 11.51], "O26": [4.35, 0.02, 2.32], "O27": [10.11, 4.2, 7.78], "O28": [1.82, 3.36, 5.32], "O29": [9.74, 2.1, 5.67], "O30": [3.39, 2.97, 7.4], "O31": [10.5, 1.63, 8.13], "O32": [2.71, 7.66, 7.98], "O33": [7.91, 6.12, 9.99], "O34": [2.26, 5.29, 6.94], "O35": [10.15, 9.5, 11.03], "O36": [11.37, 3.28, 1.02], "O37": [10.45, 6.17, 10.46], "O38": [9.48, 6.71, 3.33], "O39": [6.07, 1.78, 3.05], "O40": [0.41, 8.67, 6.94], "O41": [2.91, 10.07, 10.35], "O42": [8.49, 11.21, 10.05], "O43": [2.39, 10.21, 7.74], "O44": [5.48, 5.63, 2.1], "O45": [10.49, 5.0, 5.21], "O46": [3.56, 0.79, 8.89], "O47": [9.61, 8.83, 5.98], "O48": [8.69, 1.38, 3.32], "O49": [3.83, 4.37, 3.79], "O50": [10.86, 8.05, 1.54], "O51": [5.88, 4.16, 11.47], "O52": [2.65, 8.63, 5.55], "O53": [0.72, 6.24, 8.84], "O54": [0.58, 7.9, 10.9], "O55": [0.8, 9.96, 0.5], "O56": [4.88, 9.89, 8.46], "O57": [7.2, 9.56, 7.13], "O58": [11.51, 7.32, 4.8], "O59": [6.25, 5.4, 4.52], "O60": [7.83, 11.16, 0.94], "O61": [7.63, 8.71, 10.56], "O62": [7.03, 0.81, 5.27], "O63": [10.34, 6.71, 7.13], "O64": [10.8, 2.86, 3.47], "O65": [5.33, 1.24, 7.14], "O66": [3.54, 1.84, 4.09], "O67": [5.32, 2.93, 9.14], "O68": [4.46, 9.29, 3.81], "O69": [5.12, 8.33, 6.26], "O70": [9.31, 9.15, 8.58], "O71": [6.15, 7.63, 8.66], "O72": [2.7, 3.19, 10.94], "Si73": [8.33, 0.85, 11.11], "Si74": [0.28, 6.41, 10.38], "Si75": [0.06, 3.68, 2.53], "Si76": [5.88, 2.74, 10.65], "Si77": [4.47, 9.85, 2.3], "Si78": [10.8, 6.07, 4.03], "Si79": [5.82, 8.86, 7.63], "Si80": [11.47, 8.79, 0.22], "Si81": [9.37, 1.3, 7.03], "Si82": [6.67, 1.8, 6.49], "Si83": [10.33, 3.1, 11.4], "Si84": [8.88, 9.63, 10.06], "Si85": [6.84, 7.34, 10.1], "Si86": [11.11, 3.1, 8.43], "Si87": [3.4, 1.83, 0.23], "Si88": [8.82, 9.66, 7.13], "Si89": [2.02, 8.8, 7.04], "Si90": [7.33, 9.98, 1.93], "Si91": [4.92, 5.55, 3.63], "Si92": [2.36, 10.31, 0.25], "Si93": [4.12, 8.26, 4.99], "Si94": [10.93, 7.91, 6.2], "Si95": [4.49, 1.52, 2.82], "Si96": [7.23, 0.81, 3.68], "Si97": [7.3, 4.45, 5.26], "Si98": [9.41, 2.56, 4.17], "Si99": [9.04, 5.75, 11.09], "Si100": [2.69, 3.24, 3.97], "Si101": [2.24, 6.15, 8.3], "Si102": [2.64, 4.81, 10.9], "Si103": [4.38, 2.0, 8.19], "Si104": [9.36, 7.51, 1.93], "Si105": [5.25, 5.38, 0.51], "Si106": [9.77, 5.28, 6.65], "Si107": [2.07, 3.68, 6.87], "Ce108": [3.46, 10.57, 8.91]}}, "gap_in_hse06_ev": 7.51, "gap_in_r2scan_ev": 6.36, "levels": [{"charges": "+1/0", "above_valence_edge_in_hse06_ev": 0.35, "below_conduction_edge_in_hse06_ev": 7.16, "above_valence_edge_in_r2scan_ev": -0.28, "notes_on_hse06": ["Here the spin changes on the atoms beside the Ce, and hardly on the Ce itself."]}, {"charges": "0/−1", "above_valence_edge_in_hse06_ev": 4.33, "below_conduction_edge_in_hse06_ev": 3.18, "above_valence_edge_in_r2scan_ev": 3.83}], "vertical_levels": [{"from_charge": "+1", "to_charge": "0", "above_valence_edge_in_hse06_ev": 2.11, "below_conduction_edge_in_hse06_ev": 5.4}, {"from_charge": "0", "to_charge": "+1", "above_valence_edge_in_hse06_ev": -0.46, "below_conduction_edge_in_hse06_ev": 7.97, "notes_on_hse06": ["Here it lies within the valence band."]}, {"from_charge": "0", "to_charge": "−1", "above_valence_edge_in_hse06_ev": 5.68, "below_conduction_edge_in_hse06_ev": 1.83}, {"from_charge": "−1", "to_charge": "0", "above_valence_edge_in_hse06_ev": 3.0, "below_conduction_edge_in_hse06_ev": 4.51}], "states_in_hse06": [{"charge": "+1", "unpaired_electrons": 1, "carriers": "on or beside the defect", "lowest_of_the_charges_tried_at_fermi_levels": "below 0.35 eV", "formation_energy_in_r2scan_ev": -0.6, "correction_included_in_hse06_ev": 0.64, "bonds_of_the_added_Ce": "O at 2.02, O at 2.04, O at 2.06, O at 2.44, O at 2.67 Å", "atoms_with_most_spin": [{"atom": "O41", "spin": 0.86, "from_the_added_atom_angstrom": 2.4, "bonds": "Si at 1.69, Ce at 2.44 Å"}], "other_minima": [{"uncorrected_energy_over_this_in_hse06_ev": 0.05, "unpaired_electrons": 1}, {"uncorrected_energy_over_this_in_hse06_ev": 0.28, "unpaired_electrons": 1}], "unpaired_electrons_tried_in_either_method": [1], "starts": {"HSE06": 3, "r²SCAN": 9}, "largest_force_ev_per_angstrom": 0.044, "relaxed_positions_of_atoms_that_moved_over_0.15_angstrom": {"O1": [3.85, 2.6, 1.69], "O3": [5.57, 9.66, 1.53], "O4": [7.01, 10.71, 3.37], "O6": [7.92, 8.62, 2.09], "O10": [2.94, 9.67, 1.65], "O12": [1.3, 5.54, 11.48], "O13": [7.82, 1.62, 7.57], "O15": [11.36, 5.2, 2.72], "O16": [5.97, 6.78, 11.09], "O17": [3.08, 5.56, 9.53], "O19": [3.86, 5.38, 0.42], "O21": [9.36, 11.18, 6.73], "O22": [2.33, 0.73, 0.38], "O23": [4.55, 7.08, 3.72], "O26": [4.14, 0.22, 2.45], "O28": [1.84, 3.81, 5.34], "O29": [9.61, 2.23, 5.74], "O30": [3.48, 3.52, 7.34], "O32": [2.87, 7.86, 8.03], "O33": [8.16, 6.06, 9.96], "O34": [1.87, 5.58, 7.21], "O36": [11.45, 3.1, 0.99], "O37": [10.61, 6.3, 10.8], "O38": [9.3, 6.69, 3.42], "O40": [0.61, 8.45, 6.8], "O41": [2.45, 10.35, 10.67], "O43": [2.55, 10.23, 7.07], "O44": [5.8, 5.52, 2.03], "O46": [3.26, 1.4, 8.9], "O47": [9.95, 8.92, 5.84], "O48": [8.58, 1.3, 3.5], "O49": [3.76, 4.66, 3.63], "O50": [10.49, 8.31, 1.78], "O51": [6.03, 4.12, 11.5], "O52": [2.8, 8.13, 5.4], "O53": [0.84, 6.86, 9.26], "O54": [0.65, 8.08, 11.57], "O55": [0.46, 10.26, 0.95], "O56": [5.38, 9.77, 8.18], "O57": [7.53, 9.21, 6.81], "O58": [11.55, 7.17, 4.64], "O61": [7.75, 8.65, 10.36], "O62": [6.74, 0.69, 5.36], "O65": [5.15, 1.37, 7.32], "O66": [3.53, 2.16, 4.18], "O67": [5.36, 3.17, 9.18], "O68": [4.41, 9.55, 3.98], "O69": [5.32, 8.1, 6.09], "O70": [9.52, 9.26, 8.48], "O71": [6.41, 7.4, 8.47], "O72": [2.71, 3.37, 11.0], "Si74": [0.41, 6.69, 10.8], "Si77": [4.3, 10.05, 2.46], "Si78": [10.67, 5.99, 3.95], "Si79": [6.17, 8.58, 7.37], "Si80": [11.29, 8.97, 0.55], "Si82": [6.56, 1.73, 6.57], "Si85": [7.05, 7.23, 9.96], "Si87": [3.37, 1.99, 0.27], "Si88": [9.07, 9.64, 6.97], "Si89": [2.19, 8.68, 6.77], "Si90": [7.12, 10.0, 1.92], "Si91": [5.07, 5.59, 3.47], "Si92": [2.02, 10.56, 0.68], "Si93": [4.31, 8.19, 4.83], "Si94": [11.08, 7.8, 6.06], "Si95": [4.43, 1.71, 2.91], "Si96": [7.09, 0.79, 3.78], "Si99": [9.16, 5.75, 11.2], "Si100": [2.66, 3.53, 3.98], "Si101": [2.2, 6.46, 8.51], "Si102": [2.73, 4.98, 11.01], "Si103": [4.28, 2.46, 8.21], "Si104": [9.08, 7.52, 2.05], "Si105": [5.46, 5.38, 0.46], "Si107": [2.0, 4.0, 6.92], "Ce108": [3.71, 10.83, 8.63]}}, {"charge": "0", "unpaired_electrons": 0, "lowest_of_the_charges_tried_at_fermi_levels": "above 0.35 eV and below 4.33 eV", "formation_energy_in_r2scan_ev": -0.88, "bonds_of_the_added_Ce": "O at 2.09, O at 2.10, O at 2.10, O at 2.11 Å", "unpaired_electrons_tried_in_either_method": [0], "starts": {"HSE06": 1, "r²SCAN": 7}, "largest_force_ev_per_angstrom": 0.037, "relaxed_positions_of_atoms_that_moved_over_0.15_angstrom": {"O1": [3.85, 2.62, 1.68], "O3": [5.55, 9.69, 1.54], "O6": [7.86, 8.6, 2.09], "O10": [2.92, 9.69, 1.66], "O12": [1.29, 5.46, 11.46], "O13": [7.8, 1.63, 7.56], "O15": [11.35, 5.21, 2.71], "O16": [5.96, 6.76, 11.08], "O17": [3.09, 5.55, 9.52], "O18": [7.26, 1.9, 10.65], "O19": [3.84, 5.36, 0.42], "O21": [9.34, 11.18, 6.73], "O22": [2.34, 0.72, 0.42], "O23": [4.58, 7.12, 3.72], "O24": [1.53, 3.4, 2.86], "O26": [4.15, 0.25, 2.49], "O28": [1.85, 3.82, 5.35], "O29": [9.6, 2.23, 5.73], "O30": [3.46, 3.48, 7.37], "O32": [2.88, 7.83, 8.0], "O33": [8.15, 6.04, 9.97], "O34": [1.82, 5.55, 7.25], "O36": [11.44, 3.1, 1.0], "O37": [10.61, 6.2, 10.7], "O38": [9.29, 6.71, 3.41], "O40": [0.6, 8.43, 6.8], "O41": [2.53, 10.17, 10.64], "O43": [2.51, 10.21, 7.1], "O44": [5.8, 5.52, 2.01], "O46": [3.27, 1.34, 8.93], "O47": [9.92, 8.91, 5.84], "O48": [8.6, 1.32, 3.47], "O49": [3.75, 4.72, 3.63], "O50": [10.44, 8.43, 1.82], "O51": [6.02, 4.11, 11.48], "O52": [2.78, 8.12, 5.39], "O53": [0.87, 6.9, 9.31], "O54": [0.58, 7.95, 11.71], "O55": [0.5, 10.25, 0.83], "O56": [5.33, 9.75, 8.27], "O57": [7.49, 9.23, 6.82], "O58": [11.53, 7.18, 4.64], "O61": [7.74, 8.64, 10.36], "O62": [6.77, 0.72, 5.34], "O65": [5.14, 1.39, 7.26], "O66": [3.56, 2.21, 4.18], "O67": [5.34, 3.11, 9.18], "O68": [4.4, 9.58, 3.99], "O69": [5.29, 8.13, 6.11], "O70": [9.5, 9.24, 8.47], "O71": [6.41, 7.39, 8.46], "Si74": [0.4, 6.63, 10.81], "Si77": [4.26, 10.07, 2.47], "Si78": [10.66, 6.0, 3.94], "Si79": [6.12, 8.62, 7.42], "Si80": [11.3, 8.97, 0.56], "Si82": [6.54, 1.75, 6.55], "Si84": [8.99, 9.6, 9.96], "Si85": [7.03, 7.22, 9.95], "Si88": [9.03, 9.63, 6.97], "Si89": [2.18, 8.68, 6.76], "Si90": [7.09, 10.0, 1.92], "Si91": [5.07, 5.62, 3.46], "Si92": [2.08, 10.51, 0.52], "Si93": [4.3, 8.22, 4.84], "Si94": [11.06, 7.8, 6.06], "Si95": [4.44, 1.74, 2.9], "Si96": [7.1, 0.81, 3.76], "Si99": [9.17, 5.74, 11.18], "Si100": [2.67, 3.57, 3.99], "Si101": [2.2, 6.46, 8.53], "Si102": [2.74, 4.94, 10.99], "Si103": [4.25, 2.38, 8.22], "Si104": [9.09, 7.56, 2.04], "Si105": [5.45, 5.36, 0.44], "Si107": [1.99, 3.97, 6.94]}}, {"charge": "−1", "unpaired_electrons": 1, "carriers": "on or beside the defect", "lowest_of_the_charges_tried_at_fermi_levels": "above 4.33 eV", "formation_energy_in_r2scan_ev": 2.95, "correction_included_in_hse06_ev": 0.22, "bonds_of_the_added_Ce": "O at 2.23, O at 2.25, O at 2.25, O at 2.25, O at 3.03, O at 3.04 Å", "atoms_with_most_spin": [{"atom": "Ce108", "spin": 0.99}], "unpaired_electrons_tried_in_either_method": [1], "starts": {"HSE06": 1, "r²SCAN": 8}, "largest_force_ev_per_angstrom": 0.038, "relaxed_positions_of_atoms_that_moved_over_0.15_angstrom": {"O1": [3.84, 2.61, 1.69], "O3": [5.49, 9.79, 1.58], "O5": [0.83, 3.08, 7.68], "O6": [7.76, 8.56, 2.05], "O8": [9.27, 4.17, 11.53], "O10": [2.87, 9.7, 1.76], "O12": [1.36, 5.48, 11.53], "O13": [7.76, 1.65, 7.55], "O15": [11.3, 5.2, 2.67], "O16": [6.03, 6.74, 11.05], "O17": [3.12, 5.55, 9.56], "O18": [7.29, 1.88, 10.64], "O19": [3.92, 5.35, 0.43], "O21": [9.28, 11.19, 6.71], "O22": [2.36, 0.69, 0.44], "O23": [4.74, 7.18, 3.62], "O24": [1.53, 3.46, 2.91], "O26": [4.06, 0.27, 2.64], "O28": [1.9, 3.96, 5.38], "O29": [9.59, 2.24, 5.73], "O30": [3.45, 3.53, 7.42], "O32": [2.99, 7.76, 7.97], "O33": [8.23, 6.03, 9.95], "O34": [1.7, 5.53, 7.4], "O35": [10.29, 9.37, 10.94], "O36": [11.48, 3.07, 1.0], "O37": [10.7, 6.17, 10.67], "O38": [9.27, 6.73, 3.39], "O40": [0.73, 8.25, 6.8], "O41": [2.47, 10.06, 10.71], "O43": [2.59, 10.12, 6.92], "O44": [5.89, 5.49, 1.99], "O46": [3.23, 1.4, 9.01], "O47": [10.13, 9.01, 5.84], "O48": [8.59, 1.31, 3.49], "O49": [3.75, 4.82, 3.57], "O50": [10.34, 8.57, 1.87], "O51": [6.09, 4.09, 11.46], "O52": [2.89, 7.92, 5.35], "O53": [1.01, 7.07, 9.46], "O54": [0.52, 7.9, 11.93], "O55": [0.48, 10.28, 0.9], "O56": [5.58, 9.77, 8.2], "O57": [7.66, 9.03, 6.7], "O58": [11.54, 7.15, 4.59], "O61": [7.82, 8.61, 10.33], "O62": [6.73, 0.71, 5.34], "O63": [10.33, 6.71, 6.95], "O65": [5.08, 1.42, 7.25], "O66": [3.61, 2.33, 4.21], "O67": [5.36, 3.11, 9.18], "O68": [4.41, 9.58, 4.05], "O69": [5.39, 8.08, 6.08], "O70": [9.57, 9.28, 8.46], "O71": [6.51, 7.33, 8.42], "O72": [2.75, 3.34, 11.01], "Si74": [0.46, 6.67, 10.91], "Si77": [4.21, 10.1, 2.54], "Si78": [10.63, 6.0, 3.91], "Si79": [6.24, 8.6, 7.38], "Si80": [11.28, 9.0, 0.63], "Si82": [6.49, 1.75, 6.55], "Si84": [9.06, 9.59, 9.95], "Si85": [7.1, 7.2, 9.91], "Si88": [9.12, 9.62, 6.94], "Si89": [2.3, 8.59, 6.7], "Si90": [7.05, 10.0, 1.93], "Si91": [5.13, 5.65, 3.4], "Si92": [2.07, 10.47, 0.54], "Si93": [4.39, 8.18, 4.83], "Si94": [11.15, 7.78, 6.03], "Si95": [4.42, 1.76, 2.93], "Si96": [7.09, 0.79, 3.77], "Si99": [9.25, 5.75, 11.17], "Si100": [2.7, 3.67, 4.01], "Si101": [2.23, 6.48, 8.59], "Si102": [2.78, 4.94, 11.03], "Si103": [4.21, 2.38, 8.26], "Si104": [9.05, 7.6, 2.04], "Si105": [5.52, 5.34, 0.42], "Si107": [1.97, 3.99, 6.98], "Ce108": [3.6, 10.61, 8.84]}}], "notes_on_the_results": {"warnings": ["HSE06 often shares a hole between two O in silica, as at five of our six sites of Al there, where spin resonance finds it on one."]}}